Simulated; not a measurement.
{"formula": "MgPd5Zn6", "space_group": "Immm", "property": "plasma frequency and Fermi velocity", "method": {"name": "r²SCAN", "program": "The DFT code and BoltzTraP2 26.3.1", "known_error": "In our tests on 28 metals, its plasma frequencies missed the measured ones by 13% in the median and were mostly too high, most of all in the magnets Fe and FeSn, at 1.7 and 2.6 times the measured."}, "notes": ["BoltzTraP2 interpolated the bands from 1513 irreducible k-points. The sums over the Fermi surface are at 300 K, without spin–orbit coupling. The plasma frequency is Drude's, unscreened. All electrons are taken to have one mean free path λ, which isn't calculated. Correlations that make electrons heavier are left out."], "caution": "The crystal's structure or ground state is in some doubt; see the notes after the results.", "structure": {"cell": {"a": 4.076, "b": 6.976, "c": 12.099}, "sites": [["Mg", "2a", 0, 0, 0], ["Pd", "2d", 0.5, 0, 0.5], ["Pd", "4i", 0, 0, 0.326], ["Pd", "4j", 0.5, 0, 0.1507], ["Zn", "4h", 0, 0.2261, 0.5], ["Zn", "8l", 0, 0.264, 0.1734]], "relaxed_in": "r²SCAN", "starting_structure": "a calculated one from the Alexandria database"}, "values": {"plasma_frequency_eV": 6.12, "rms_fermi_velocity_1e5_m_per_s": 7.78, "resistivity_times_mean_free_path_1e-16_ohm_m2": 11.0, "lowest_plasma_frequency_eV": 5.25, "highest_plasma_frequency_eV": 7.13, "resistivity_times_mean_free_path_along_best_axis_1e-16_ohm_m2": 9.12, "resistivity_times_mean_free_path_along_worst_axis_1e-16_ohm_m2": 13.4}, "ground_state": {"method": "r²SCAN", "program": "dft", "energy_above_hull_meV_per_atom": 32, "magnetic_order": "none"}, "notes_on_the_results": {"notes": ["The plasma frequency is 7.13 eV along b, 5.83 along a and 5.25 along c, with a root mean square of 6.12. On their own k-mesh, these sums have 0.34 states per eV and atom at the Fermi level.", "The resistivity times λ is 9.12 × 10⁻¹⁶ Ω m² along b, 11.2 along a and 13.4 along c, with a harmonic mean of 11.0.", "The remaining notes are on the crystal's structure and ground state.", "The crystal's relaxation moved far from the starting structure."]}, "run_times": {"this_property": ["r²SCAN single point with band energies, 8 runs (12 atoms, 300 k-points): from 13 s (bands at 93 k-points) to 38 s (bands at 320 k-points) on 16 vCPUs, summing to 2.9 min.", "BoltzTraP2, band interpolation and Boltzmann transport, 4 runs (12 atoms): from 14 s (7 bands, 560 irreducible k-points) to 20 s (7 bands, 1,513 irreducible k-points) on 4 vCPUs (Intel Xeon), summing to 68 s.", "Together these used 51 vCPU-minutes."]}}